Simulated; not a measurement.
{"formula": "Na5WO4N", "space_group": "Cmc2_1", "property": "spontaneous polarisation and its reversal", "method": {"name": "r²SCAN, by the Berry phase along a path from a relaxed non-polar structure, at 0 K", "program": "The DFT code, with our own scripts for that structure, the path, the branch and the barrier", "known_error": "In our tests on 22 ferroelectric phases, the polarisation at 0 K was typically 28% from the one measured at finite temperature and usually too high, by half or more in all five with barriers under 5 meV per atom. At worst it was 6.6 times the measured one in SrBi₂Ta₂O₉ and 3.5 times in Sn₂P₂S₆, or 1.9 and 2.3 times other published values, which we took up only after seeing those misses. No measurement tests the barrier or the field."}, "notes": ["The polarisation is the change from the reference, a non-polar structure halfway to the reversed crystal, on the one branch that the Berry phase follows over 7 points of a path from there to the crystal, which are interpolated and not relaxed. It is the charge that this route carries, and one that moves other atoms, or turns whole molecules, can give another size or the opposite sign.", "The reference was relaxed with its symmetry held, and is given with its own axes, origin and order of sites.", "The reference is the top of the path. Another route could be easier.", "The ideal field comes from the path's steepest slope of the energy against the polarisation, with the whole crystal turning over at once. Real crystals switch at far lower fields, by moving the walls between domains, if they don't break down first.", "Of six far references that were found, DFT was given only the two that a learned potential, PET-OMat, chose after relaxing each itself. No value here is the potential's.", "References were sought only in the crystal's primitive cell. An antipolar order that needs a larger cell wasn't tried, and could lie far lower, even below the crystal.", "The values leave out spin–orbit coupling.", "The remaining notes are on the crystal's structure and ground state.", "In a wide-gap oxide of Ti, V, Nb, Ta, Mo or W, the gap in r²SCAN is typically 0 to 15% below the measured edge of absorption, by our tests."], "caution": "Some of these results are doubtful; see the notes after them.", "structure": {"cell": {"a": 9.808, "b": 5.758, "c": 10.557}, "sites": [["Na", "4a", 0, 0.0878, 0], ["Na", "8b", 0.1848, 0.1511, 0.2308], ["Na", "8b", 0.1919, 0.4816, 0.4799], ["W", "4a", 0, 0.2906, 0.7156], ["O", "8b", 0.1354, 0.2221, 0.8459], ["O", "8b", 0.1366, 0.1691, 0.6012], ["N", "4a", 0, 0.4057, 0.1859]], "relaxed_in": "r²SCAN", "starting_structure": "a calculated one from the Materials Project"}, "values": {"spontaneous_polarisation_μC_per_cm2": 9.7, "switching_barrier_upper_bound_meV_per_atom": 3.7, "polar_well_depth_upper_bound_meV_per_atom": 3.7, "ideal_switching_field_upper_bound_MV_per_cm": 7.0, "its_components_along_the_axes_μC_per_cm2": {"c": 9.7}, "quanta_between_branches_μC_per_cm2": {"c": 56.7}, "shifts_along_the_polarisation_Å": {"Na1": 0.28, "Na2": 0.08, "Na3": 0.07, "W": -0.08, "O1": 0.0, "O2": 0.0, "N": -0.4}, "reference_band_gap_eV": 3.7, "reference_energy_above_the_crystal_meV_per_atom": 3.7, "reference_structure": {"space_group": "Cmcm", "cell": {"a": 9.779, "b": 5.788, "c": 10.628}, "sites": [["Na", "4a", 0, 0, 0], ["Na", "8e", 0.3101, 0, 0], ["Na", "8g", 0.1873, 0.145, 0.25], ["W", "4c", 0, 0.7089, 0.25], ["O", "16h", 0.1371, 0.1962, 0.6275], ["N", "4c", 0, 0.4034, 0.25]]}}, "ground_state": {"method": "r²SCAN", "program": "dft", "energy_above_hull_meV_per_atom": 0, "magnetic_order": "none"}, "notes_on_the_results": {"notes": ["Those differ slightly, which adds to the error of any difference between the runs, and can by itself fail a check.", "The shifts of the crystal's sites run from the reference to the crystal, and are measured from the mean of the O atoms. The largest shift in any direction is 0.58 Å, of Na.", "The path has a gap at every point that was calculated.", "The search went on to far references, which take a large shear, or a shift of over 1.2 Å for some atom or 0.56 Å as a root mean square. Their paths' values are printed only for comparison, since a real crystal may well not switch by so long a route.", "A far one, in space group P-1, lies 146 meV per atom above the crystal. Its unrelaxed path's barrier is 485 meV per atom, and it carries 9.7 μC/cm².", "A far one, in space group P2_1/m, lies 18.1 meV per atom above the crystal. It gives no polarisation, since on the way to it the gap closes, or falls under 0.15 eV, in r²SCAN (whose gaps are usually too narrow)."]}, "run_times": {"this_property": ["r²SCAN relaxation, 5 runs (22 atoms, 32 k-points): from 8 s (2 steps) to 30 s (16 steps) on 16 vCPUs (AMD EPYC), summing to 87 s.", "r²SCAN single point (22 atoms, 144 k-points): 19 s on 4 vCPUs (AMD EPYC).", "r²SCAN single point, 2 runs (22 atoms): 13 s (144 k-points) and 19 s (140 k-points) on 16 vCPUs (AMD EPYC).", "r²SCAN single point with band energies, 4 runs (22 atoms, 32 k-points): from 8 s (bands at 7 k-points) to 19 s (bands at 130 k-points) on 16 vCPUs (AMD EPYC), summing to 49 s.", "r²SCAN single point with band energies, 3 runs (22 atoms, 32 k-points): from 12 s (bands at 11 k-points) to 14 s (bands at 5 k-points) on 4 vCPUs (AMD EPYC), summing to 38 s.", "r²SCAN single point with Berry-phase polarisation, 9 runs (22 atoms): from 15 s (75 k-points) to 24 s (108 k-points) on 4 vCPUs (AMD EPYC), summing to 2.9 min.", "r²SCAN single point with Berry-phase polarisation, 17 runs (22 atoms): from 8 s (75 k-points) to 34 s (108 k-points) on 16 vCPUs, summing to 5.6 min.", "The learned potential PET-OMat, screening of polarisation-switching paths (22 atoms, 6 paths): 53 s on 4 vCPUs (AMD EPYC).", "r²SCAN single point with Berry-phase polarisation, 2 runs (22 atoms, 75 k-points): 48 to 55 s each on 16 vCPUs (AMD EPYC).", "Together these used 3.0 vCPU-hours."]}}